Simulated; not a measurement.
{"molecule": "In(allyl)Me2", "what": "The cross section and rate for the ionisation of (allyl)dimethylindium by electrons, with its polarisability, in the gas", "formula": "C5H11In", "ligands": {"allyl": "allyl", "Me": "methyl"}, "about": "Each species is calculated as one molecule in vacuum, in its lowest form found. Molecules are chosen to fill series, and some have never been made.", "series": ["The ions of M(allyl)Me2, in the gas", "The ions of InMe2X, in the gas", "The ions of In(allyl)₃₋ₙMeₙ, in the gas", "The ions of In(allyl)Meₙ, in the gas"], "method": {"structure": "The lowest form found of the neutral, a singlet, from starts that the learned potential OrbMol-v2 proposed. It was relaxed in ωB97X-D3(BJ), in PySCF.", "cross_section": "The binary-encounter-Bethe (BEB) model of Kim and Rudd (Phys. Rev. A 50, 3954), a formula with no fitted constant, on the binding and kinetic energies of Hartree–Fock orbitals from PySCF 2.15.1. Those are in def2-TZVP. The level with the largest share (99%) of the orbital that ωB97X-D3(BJ)'s ion lacks is moved to ωB97M-V's vertical ionisation energy, as is any that lies above that, and the others keep Hartree–Fock's energies, which are often too deep. The rates depend strongly on those levels, so they're rougher than the peak. It's the total over all the ions that a collision gives, but leaves out excitation followed by autoionisation. Orbitals of like energies are listed together. Atoms beyond Ne have that basis uncontracted, and SBKJC core potentials, after Huo and Kim (Chem. Phys. Lett. 319, 576). Ionisation from those cores is left out.", "on_G₀W₀'s_levels": "The same sum, on ωB97X-D3(BJ)'s orbitals in that basis, with their binding energies from PySCF's G₀W₀ (density-fitted, by analytic continuation), and with no level moved. Each estimates a band of the photoelectron spectrum, without spin–orbit coupling, though beyond about 20 eV a real band often breaks up into satellites. Levels that DFT puts deeper than 40 eV only keep DFT's energies, and are marked so. A level's make-up is Löwdin's, in the free atoms' orbitals.", "dipole_and_polarisability": "ωB97M-V without its VV10 term, in PySCF, with all electrons in x2c-TZVPPall and diffuse functions. The polarisability is the electronic part alone, from the dipole in small static fields."}, "checks_against_measurements": ["On 13 measured peak cross sections of main-group molecules (etchants, CO2 and halides of Si, Ga, Ge and Sn), BEB on Hartree–Fock's levels is off by a mean of 1.54 Å² (20.6%), and it misses the limits that were set beforehand (20% in values, 50% in their differences, and 85% of those with the right sign). Its mean signed error is -9.8%, and its largest is 3.71 Å². Its differences between related molecules are 38% off, and 10 of the 11 that are clearly not zero have the right sign. On those 13, BEB on G₀W₀'s levels is off by 22.7%, and misses the limits too. On 7 more (alcohols, oxides of nitrogen and C2H2), which are too few to judge, the two are off by 12.5% and 20.6%, or 16.1% and 19.5% with a rough value for SiMe4.", "The rates, and the cross sections away from the peak, aren't checked.", "On 240 measured photoelectron bands up to 20 eV, of 50 small closed-shell molecules with no metal (matched in order), G₀W₀ is off by a mean of 0.24 eV (1.6%) and at most 1.0 eV, which passes the limit of 3% that was set beforehand. On 58 measured first bands of closed shells, many with heavy atoms, G₀W₀ is off by a mean of 0.15 eV (1.3%) and at most 0.5 eV, which passes the limit of 3% that was set beforehand. Radicals' aren't checked.", "On 16 measured polarisabilities (of hydrides, halides, three metallocenes and OsO4), ωB97M-V is off by a mean of 0.31 Å³ (3.6%), which passes the limit of 6% that was set beforehand, as do its trends. It had no case like this one, so this counts as unchecked."], "vertical_ionisation_energy_eV": {"ωB97M-V": 8.02, "PBE0-D3(BJ)": 7.85, "r²SCAN-D4": 7.75, "B2GP-PLYP-D3(BJ)": 7.98, "CCSD(T)": 8.1}, "Hartree–Fock_orbitals_[binding_eV,kinetic_eV,electrons]": [[8.3, 30.1, 2, "moved to the ionisation energy"], [9.8, 31.3, 2], [11.0, 29.3, 2], [13.3, 29.6, 2], [14.1, 27.8, 4], [14.5, 25.5, 8], [15.8, 31.1, 2], [17.3, 27.4, 2], [20.3, 32.7, 2], [24.4, 42.1, 6], [27.3, 115.5, 10], [29.1, 44.0, 2], [96.6, 89.6, 6], [143.9, 59.7, 2], [305.2, 435.9, 10]], "BEB_cross_section_Å²": {"10 eV": 0.491, "12 eV": 1.32, "15 eV": 2.91, "20 eV": 6.78, "30 eV": 12.2, "50 eV": 16.8, "70 eV": 17.7, "100 eV": 17.2, "200 eV": 13.7, "500 eV": 8.14, "1000 eV": 4.97}, "its_peak": {"eV": 73, "Å²": 17.7}, "BEB_rate_coefficient_for_Maxwellian_electrons_m³_per_s": {"kT = 2 eV": {"value": 7.1e-16, "with_the_methods'_highest_and_lowest_ionisation_energies": [6.8e-16, 8e-16]}, "kT = 3 eV": {"value": 4.6e-15, "with_the_methods'_highest_and_lowest_ionisation_energies": [4.5e-15, 4.9e-15]}, "kT = 5 eV": {"value": 2.6e-14, "with_the_methods'_highest_and_lowest_ionisation_energies": [2.6e-14, 2.7e-14]}, "kT = 10 eV": {"value": 1.3e-13, "with_the_methods'_highest_and_lowest_ionisation_energies": [1.3e-13, 1.3e-13]}}, "on_G₀W₀'s_levels": {"G₀W₀_levels_[binding_eV,kinetic_eV,electrons,make-up]": [[8.2, 32.0, 2, "83% C 2p"], [9.4, 32.6, 2, "77% C 2p"], [10.6, 30.6, 2, "82% C 2p"], [12.4, 30.8, 2, "57% C 2p, 37% H 1s"], [13.0, 32.2, 2, "65% C 2p, 32% H 1s"], [13.6, 25.9, 10, "60% C 2p, 32% H 1s"], [14.5, 31.1, 2, "70% C 2p, 24% H 1s"], [15.9, 27.9, 2, "66% C 2p, 27% H 1s"], [18.3, 33.4, 2, "37% C 2p, 33% H 1s"], [21.4, 46.4, 6, "43% C 2s, 31% H 1s"], [23.7, 119.2, 4, "97% In 4d"], [23.8, 107.1, 6, "86% In 4d"], [24.8, 43.5, 2, "63% C 2s"], [84.5, 89.9, 6, "100% In 4p", "DFT's"], [127.6, 60.5, 2, "98% In 4s", "DFT's"], [279.2, 435.5, 10, "99% C 1s", "DFT's"]], "BEB_cross_section_Å²": {"10 eV": 0.498, "12 eV": 1.4, "15 eV": 3.53, "20 eV": 7.87, "30 eV": 14.0, "50 eV": 18.8, "70 eV": 19.7, "100 eV": 19.0, "200 eV": 15.1, "500 eV": 8.93, "1000 eV": 5.44}, "its_peak": {"eV": 71, "Å²": 19.7}, "BEB_rate_coefficient_for_Maxwellian_electrons_m³_per_s": {"kT = 2 eV": 7.6e-16, "kT = 3 eV": 5.2e-15, "kT = 5 eV": 3e-14, "kT = 10 eV": 1.4e-13}, "agreement": "Its first level, at 8.16 eV, is 2% above ωB97M-V's vertical ionisation energy. Its peak is 11% above that on Hartree–Fock's levels, and its rate at kT = 3 eV is 13% above theirs."}, "in_ωB97M-V": {"dipole_moment_D": 0.69, "mean_polarisability_Å³": 15.4}, "atoms_in_ωB97X-D3(BJ)_Å": "In 0.000 0.000 0.000; C 2.109 0.445 0.352; C 2.125 -0.319 1.632; C 1.551 0.066 2.788; H 2.827 0.067 -0.385; H 2.237 1.527 0.496; H 2.550 -1.332 1.589; H 1.107 1.063 2.901; H 1.551 -0.583 3.668; C -1.357 1.571 0.544; H -2.312 1.177 0.923; H -0.910 2.219 1.312; H -1.574 2.194 -0.339; C -0.516 -1.975 -0.660; H 0.122 -2.719 -0.159; H -0.344 -2.066 -1.744; H -1.569 -2.220 -0.456", "run_times": ["ωB97X-D3(BJ) relaxations of a neutral species, with its vibrations, and its single points in four functionals and with spin–orbit coupling, and its ions at that structure, its Hartree–Fock orbitals and its dipole in small fields, in PySCF (17 atoms): 408 s on 8 vCPUs (AMD EPYC).", "ωB97X-D3(BJ) single points of a neutral and its cation, with the neutral's Hartree–Fock orbitals and G0W0 levels, in PySCF (17 atoms): 83 s on 8 vCPUs (AMD EPYC)."]}